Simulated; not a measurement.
{"material": "amorphous SiO₂/largely crystalline HfO₂ with an oxide layer of 75% Na and 25% In", "family": "dipole layers between amorphous silica and largely crystalline hafnia", "design": {"dopant": "In", "codopant": "Na", "share": 75}, "added_cations_1e14_per_cm2": {"In": 1.81, "Na": 5.44}, "method": "Learned potentials made this structure. NEP89 quenched the two films, and PET-MAD relaxed them, and then, with every mass set to 25 u, melted the middle of the stack at 5000 K, held it at 3200 K for 4.5 ps, cooled it to 1400 K in 9 ps and then to 100 K, and relaxed it. r²SCAN at 500 eV (PAW, Γ point, dipole correction) then relaxed it for up to 12 steps, towards 0.12 eV/Å. Atoms tagged 0 stayed where the potentials put them, and those tagged 2 moved as one body. The undoped stacks' and crystalline oxides' values were calculated beforehand in the DFT code, with the same PAW files. A threshold shift is the vacuum step of a blank, which is the same stack with a layer of HfO₂, less this stack's.", "check_against_measurements": "This method missed its check: for six elements, differences between mean shifts were 0.32 V off, where 0.25 was allowed and predicting no change gives 0.44. That supports a large change's direction, and not its size. The other quantities are unchecked. No measured shift was compared for In. No measured shift was compared for Na.", "limits": "There is no silicon channel, gate metal or fixed charge, and the layer was put at the interface by hand. The potentials have no explicit long-range electrostatics. PET-MAD's energies favour large dipoles more than r²SCAN's do, so it probably exaggerates differences between layers. The slab's free faces can set its gap. The melt's height is fixed by an assumed volume for each oxide, which the added thickness mostly repeats.", "note": "This is one small glass. Its step scatters from glass to glass by 0.6 to 1.2 V, depending on the layer, so only the mean of many is a prediction. A state's shares are as the DFT code divides it among the atoms, and another division would give other shares.", "zero_of_the_shifts": "The blank only adds HfO₂ to HfO₂, which should shift nothing, yet its vacuum step lies 0.26 ± 0.05 V from that of the stack with no layer, for an unknown cause. So the zero of these shifts is unsure by about that much, and those from the blank were mostly more negative than the measured ones.", "threshold_shift_of_all_cells_V": {"mean": -1.382, "standard_error": 0.087, "cells": 126, "mean_from_the_stack_with_no_layer": -1.115}, "r2SCAN": {"vacuum_step_hafnia_less_silica_eV": -0.147, "slab_gap_eV": 3.666, "highest_filled_state_shares": {"O": 0.95, "Si": 0.0, "Hf": 0.05, "Na": 0.0, "In": 0.0}, "lowest_empty_state_shares": {"O": 0.58, "Si": 0.07, "Hf": 0.02, "Na": 0.06, "In": 0.27}, "threshold_shift_V": -1.27, "largest_force_left_eV_per_angstrom": 0.077, "dopants": {"In": {"effective_coordination_number": 3.95, "oxygen_bond_angstrom": 2.052, "share_of_its_oxygens_on_Si": 0.88, "share_of_its_oxygens_on_Hf": 0.12}, "Na": {"effective_coordination_number": 4.15, "oxygen_bond_angstrom": 2.383, "share_of_its_oxygens_on_Si": 0.71, "share_of_its_oxygens_on_Hf": 0.46}}, "Si_O_Si_bridges": 42, "oxygens_on_one_Si": 12, "O_O_bonds": 0}, "structure_from_the_learned_potentials": {"cell_angstrom": [10.5, 10.5, 28.0], "elements": "O O O O O O Si O O O O O Si Si O O Si O O Si O O Si Si O O O Si O Si Si O O O O O Si O O O Si O O Si Si Si O Si Si Si Si Si O O Si Si O O O O O Si O O Si O O O O O O O Hf O Hf Hf O Hf Hf Hf O Hf O O O O O O O Hf Hf O Hf Hf O O O O Hf O O O Hf O O O O Hf O O O O O Hf O O O Hf Hf Hf O Hf O O O Hf Hf O O O O O O O O O O Hf Hf O O O Hf O O O Na Na Na O O O Na O Na In In Na", "tags": "11011101000011110100001111110101011001101010001011111001111110011000000121112121222212212121211121221121211211122111211112222122112212222121112211111111111111", "positions_angstrom": [[8.341, 4.182, 11.327], [3.411, 8.661, 12.207], [5.738, 10.232, 6.152], [5.543, 4.573, 13.012], [5.622, 7.992, 10.838], [5.078, 7.155, 13.417], [6.43, 6.566, 7.38], [1.651, 5.441, 11.478], [1.25, 0.537, 7.265], [0.655, 1.933, 5.145], [3.642, 8.702, 6.59], [6.142, 5.999, 8.902], [6.352, 10.078, 14.36], [5.092, 6.784, 9.864], [10.046, 1.313, 8.944], [5.106, 5.573, 15.439], [0.728, 7.141, 7.781], [2.23, 1.807, 9.326], [9.621, 7.134, 5.234], [8.644, 1.46, 8.119], [10.139, 5.967, 7.539], [3.02, 0.403, 5.472], [4.961, 4.257, 11.516], [8.362, 1.056, 12.912], [8.796, 5.386, 15.63], [7.74, 1.601, 11.488], [9.758, 6.307, 11.02], [2.339, 4.371, 12.515], [0.461, 9.756, 5.039], [4.673, 5.647, 13.929], [0.999, 1.764, 8.302], [4.543, 5.671, 10.86], [2.16, 6.698, 7.129], [1.066, 7.114, 9.354], [5.976, 3.392, 10.654], [4.944, 6.432, 6.666], [1.363, 0.512, 5.649], [7.808, 2.508, 9.079], [9.091, 10.152, 12.588], [7.773, 0.113, 7.893], [3.343, 0.571, 9.501], [8.379, 9.39, 5.723], [0.946, 5.158, 15.654], [7.14, 9.61, 6.78], [4.124, 10.233, 6.53], [3.674, 7.267, 7.301], [5.737, 9.642, 12.857], [10.28, 2.947, 6.129], [0.803, 6.712, 10.887], [8.934, 5.475, 12.15], [2.098, 9.362, 11.51], [7.538, 2.967, 10.62], [10.356, 7.323, 14.509], [0.056, 8.493, 7.186], [9.87, 8.713, 5.733], [4.97, 8.329, 12.314], [1.79, 0.141, 12.417], [1.007, 8.144, 11.66], [4.473, 0.777, 10.562], [9.94, 4.985, 13.34], [9.372, 2.081, 13.609], [9.252, 5.818, 6.182], [8.962, 2.128, 6.667], [7.924, 6.576, 12.777], [10.177, 5.734, 14.807], [9.746, 4.379, 5.538], [3.961, 7.389, 8.896], [6.796, 8.162, 7.443], [7.65, 5.815, 6.588], [4.055, 0.388, 8.023], [0.745, 3.134, 7.445], [2.395, 9.773, 9.965], [5.063, 6.636, 21.43], [8.742, 4.138, 18.757], [5.047, 0.356, 17.463], [8.398, 5.759, 17.601], [5.062, 2.752, 22.904], [6.775, 8.339, 18.85], [3.312, 4.048, 22.534], [1.516, 0.415, 17.407], [1.563, 2.753, 22.906], [6.814, 9.299, 22.531], [10.313, 0.269, 21.145], [6.812, 2.798, 20.949], [7.436, 8.955, 14.73], [5.065, 8.004, 22.902], [5.062, 10.445, 22.956], [3.359, 1.771, 17.257], [3.31, 2.798, 20.949], [1.674, 5.79, 17.478], [3.312, 9.299, 22.531], [6.868, 9.765, 17.364], [6.81, 4.048, 22.534], [10.325, 2.894, 18.89], [5.022, 9.458, 19.001], [8.478, 6.921, 19.314], [3.312, 0.27, 21.142], [6.915, 1.741, 17.225], [8.56, 6.635, 21.432], [10.316, 8.049, 20.945], [1.523, 9.427, 18.977], [8.531, 1.632, 19.326], [10.313, 9.296, 22.533], [1.574, 1.646, 19.233], [3.314, 5.521, 21.145], [10.279, 6.742, 17.483], [5.098, 1.655, 19.204], [1.562, 6.634, 21.429], [1.347, 4.174, 18.68], [1.651, 3.186, 13.323], [6.757, 4.467, 17.291], [8.563, 8.004, 22.902], [8.562, 10.445, 22.961], [6.778, 3.03, 18.773], [3.324, 4.491, 17.263], [3.294, 7.03, 17.243], [10.313, 2.796, 20.952], [8.558, 0.346, 17.729], [10.317, 8.295, 18.823], [3.318, 3.047, 18.776], [10.226, 9.706, 17.247], [5.064, 1.385, 21.431], [3.314, 8.048, 20.947], [1.562, 5.194, 22.957], [5.062, 5.194, 22.958], [5.036, 5.638, 17.551], [1.562, 1.385, 21.433], [8.564, 2.754, 22.906], [6.782, 7.003, 17.302], [5.041, 4.171, 19.049], [8.559, 5.194, 22.96], [6.811, 5.521, 21.144], [1.619, 6.907, 19.281], [6.816, 8.049, 20.946], [1.562, 8.003, 22.9], [6.815, 0.273, 21.143], [1.563, 10.444, 22.959], [3.279, 8.352, 18.806], [10.311, 4.048, 22.536], [3.266, 9.747, 17.227], [5.047, 6.91, 19.248], [8.581, 9.424, 19.172], [8.564, 1.386, 21.435], [10.31, 5.521, 21.146], [3.527, 3.534, 11.702], [1.609, 0.667, 15.397], [7.725, 3.142, 15.363], [6.45, 10.371, 10.371], [6.978, 6.795, 14.992], [10.198, 1.757, 17.274], [3.115, 5.316, 13.626], [5.136, 10.414, 15.348], [3.038, 9.287, 14.992], [7.102, 0.99, 13.967], [2.479, 3.309, 15.512], [0.752, 1.348, 13.706], [8.96, 8.317, 13.439], [3.874, 1.34, 12.544]]}, "structure_after_r2SCAN": {"cell_angstrom": [10.5, 10.5, 28.0], "elements": "O O O O O O Si O O O O O Si Si O O Si O O Si O O Si Si O O O Si O Si Si O O O O O Si O O O Si O O Si Si Si O Si Si Si Si Si O O Si Si O O O O O Si O O Si O O O O O O O Hf O Hf Hf O Hf Hf Hf O Hf O O O O O O O Hf Hf O Hf Hf O O O O Hf O O O Hf O O O O Hf O O O O O Hf O O O Hf Hf Hf O Hf O O O Hf Hf O O O O O O O O O O Hf Hf O O O Hf O O O Na Na Na O O O Na O Na In In Na", "tags": "11011101000011110100001111110101011001101010001011111001111110011000000121112121222212212121211121221121211211122111211112222122112212222121112211111111111111", "positions_angstrom": [[8.11, 4.211, 11.231], [3.268, 8.513, 12.034], [5.738, 10.232, 6.152], [5.325, 4.458, 12.928], [5.586, 7.898, 10.858], [4.867, 7.039, 13.371], [6.43, 6.566, 7.38], [1.444, 5.377, 11.416], [1.25, 0.537, 7.265], [0.655, 1.933, 5.145], [3.642, 8.702, 6.59], [6.142, 5.999, 8.902], [6.1, 10.048, 14.325], [5.056, 6.726, 9.857], [10.043, 1.322, 8.944], [4.853, 5.433, 15.365], [0.728, 7.141, 7.781], [2.231, 1.805, 9.313], [9.621, 7.134, 5.234], [8.644, 1.46, 8.119], [10.139, 5.967, 7.539], [3.02, 0.403, 5.472], [4.765, 4.167, 11.417], [8.121, 1.042, 12.877], [8.477, 5.308, 15.525], [7.553, 1.609, 11.444], [9.58, 6.301, 10.924], [2.127, 4.277, 12.418], [0.461, 9.756, 5.039], [4.45, 5.523, 13.855], [0.999, 1.764, 8.302], [4.408, 5.598, 10.766], [2.16, 6.698, 7.129], [1.02, 7.097, 9.352], [5.785, 3.324, 10.531], [4.944, 6.432, 6.666], [1.363, 0.512, 5.649], [7.763, 2.502, 9.038], [8.833, 10.129, 12.526], [7.773, 0.113, 7.893], [3.295, 0.528, 9.493], [8.379, 9.39, 5.723], [0.636, 5.052, 15.56], [7.14, 9.61, 6.78], [4.124, 10.233, 6.53], [3.674, 7.267, 7.301], [5.531, 9.548, 12.835], [10.28, 2.947, 6.129], [0.636, 6.682, 10.857], [8.717, 5.494, 12.053], [1.966, 9.298, 11.43], [7.364, 2.956, 10.55], [10.086, 7.262, 14.474], [0.056, 8.493, 7.186], [9.87, 8.713, 5.733], [4.815, 8.222, 12.276], [1.69, 0.052, 12.386], [0.831, 8.122, 11.616], [4.389, 0.683, 10.597], [9.691, 4.962, 13.244], [9.142, 2.034, 13.596], [9.252, 5.818, 6.182], [8.962, 2.128, 6.667], [7.709, 6.601, 12.669], [9.876, 5.666, 14.737], [9.746, 4.379, 5.538], [3.961, 7.389, 8.896], [6.796, 8.162, 7.443], [7.65, 5.815, 6.588], [4.055, 0.388, 8.023], [0.745, 3.134, 7.445], [2.276, 9.763, 9.893], [4.702, 6.529, 21.339], [8.412, 4.03, 18.652], [4.69, 0.256, 17.4], [8.058, 5.658, 17.517], [4.702, 2.645, 22.812], [6.419, 8.232, 18.765], [2.952, 3.941, 22.442], [1.157, 0.296, 17.33], [1.202, 2.646, 22.814], [6.453, 9.192, 22.44], [9.952, 0.162, 21.054], [6.452, 2.691, 20.858], [7.22, 8.963, 14.723], [4.705, 7.897, 22.81], [4.702, 10.337, 22.864], [3.001, 1.673, 17.16], [2.95, 2.69, 20.857], [1.34, 5.683, 17.396], [2.952, 9.191, 22.44], [6.5, 9.662, 17.296], [6.45, 3.941, 22.442], [9.975, 2.777, 18.805], [4.662, 9.354, 18.928], [8.128, 6.812, 19.219], [2.952, 0.163, 21.05], [6.572, 1.645, 17.129], [8.2, 6.527, 21.34], [9.956, 7.942, 20.853], [1.17, 9.319, 18.88], [8.178, 1.523, 19.232], [9.952, 9.189, 22.441], [1.22, 1.53, 19.139], [2.953, 5.414, 21.053], [9.939, 6.626, 17.396], [4.744, 1.549, 19.106], [1.202, 6.527, 21.338], [0.996, 4.056, 18.572], [1.423, 3.076, 13.188], [6.426, 4.365, 17.224], [8.203, 7.896, 22.811], [8.202, 10.338, 22.869], [6.439, 2.921, 18.685], [2.989, 4.386, 17.176], [2.952, 6.923, 17.144], [9.953, 2.689, 20.86], [8.204, 0.229, 17.638], [9.962, 8.181, 18.731], [2.963, 2.941, 18.684], [9.871, 9.583, 17.154], [4.703, 1.278, 21.339], [2.953, 7.94, 20.855], [1.202, 5.087, 22.865], [4.702, 5.087, 22.866], [4.7, 5.522, 17.477], [1.202, 1.277, 21.342], [8.204, 2.646, 22.815], [6.446, 6.904, 17.212], [4.693, 4.059, 18.962], [8.198, 5.087, 22.868], [6.451, 5.413, 21.052], [1.272, 6.798, 19.186], [6.456, 7.942, 20.854], [1.202, 7.896, 22.809], [6.455, 0.165, 21.052], [1.203, 10.337, 22.867], [2.931, 8.241, 18.714], [9.951, 3.941, 22.444], [2.924, 9.638, 17.135], [4.695, 6.804, 19.156], [8.231, 9.318, 19.078], [8.204, 1.279, 21.343], [9.95, 5.414, 21.054], [3.32, 3.471, 11.583], [1.26, 0.528, 15.309], [7.384, 3.079, 15.314], [6.366, 10.265, 10.473], [6.688, 6.78, 14.94], [9.849, 1.642, 17.184], [2.896, 5.2, 13.543], [4.842, 10.371, 15.257], [2.723, 9.224, 14.914], [6.829, 0.966, 13.891], [2.159, 3.213, 15.429], [0.509, 1.241, 13.59], [8.727, 8.308, 13.424], [3.7, 1.288, 12.56]]}, "run_times": ["melt and quench of 2 cells with the learned potential PET-MAD, 64 runs (158 atoms): 2,750 to 7,012 s each on 4 vCPUs (AMD EPYC, Intel Xeon).", "r²SCAN relaxation, 126 runs (158 atoms): 117 to 786 s each on 16 vCPUs (AMD EPYC, Intel Xeon).", "HSE06 single point, 4 runs (158 atoms): 365 to 646 s each on 16 vCPUs (AMD EPYC)."]}